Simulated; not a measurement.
{"formula": "K4Cu3Cl10", "space_group": "I4/mmm", "property": "relaxed structure and formation energy", "method": {"name": "r²SCAN", "program": "dft", "known_error": "On oxides and halides in our tests, it missed measured formation enthalpies by 0.07 eV per atom and volumes by 1% on average. Its competing phases and elements may have used any of our builds. Put on one zero, their energies agreed within 0.13 meV per atom in nine of ten, but about one magnetic run in fifty ended in another state."}, "notes": ["A learned potential took the relaxation's first steps, and DFT finished it. No distortion of lower symmetry was looked for, except any that an order of spins or orbitals brings, so the crystal may be unstable against one.", "The hull is built from a list of measured and predicted phases of these elements, in the same method. Most of those were relaxed by a learned potential and then loosely by DFT, which in a few left the potential's cell as it was.", "In our tests the cohesive energies of 22 transition metals missed by 0.4 eV per atom on average, and a compound carries its elements' errors in proportion.", "The states at the Fermi level are averaged over about 0.1 eV.", "A label such as K1 counts that element's sites, in the structure's order.", "The formation energy is relative to bcc K, fcc Cu and Cl₂ molecules.", "Our list of phases has no other structure of this formula, so none was compared.", "Without a U, r²SCAN can turn an insulating oxide or halide with moments into a metal.", "r²SCAN can give a metal moments that are too large, or that the real one lacks, and can choose the wrong order."], "caution": "Some of these results are doubtful; see the notes after them.", "values": {"formation_energy_eV_per_atom": -1.45, "energy_above_hull_meV_per_atom": 21, "cohesive_energy_eV_per_atom": 3.1, "band_gap_eV": 0.0, "states_at_fermi_level_per_eV_per_atom": 0.22, "unenhanced_sommerfeld_coefficient_mJ_per_K2_per_mol_of_atoms": 0.53, "density_g_per_cm3": 2.92, "volume_Å3_per_atom": 23.48, "magnetic_order": "ferrimagnetic", "kind_of_order_is_decided_in_this_method": false, "net_moment_μB_per_formula_unit": 0.91, "dimensions_of_bonding": 3, "is_polar": false, "nearest_neighbours_Å": {"Cu–Cl": 2.38, "K–Cl": 3.14}, "neighbours": {"K1": "9 Cl (1 at 3.14, 4 at 3.22 and 4 at 3.42 Å)", "K2": "12 Cl (4 at 3.36, 4 at 3.39 and 4 at 3.41 Å) [KCl₁₂ cuboctahedron]", "Cu1 and Cu2": "6 Cl at 2.38 to 2.41 Å [CuCl₆ octahedron]", "Cl1, Cl2 and Cl4": "2 Cu at 2.39 to 2.41 Å (176 to 180° apart) and 4 K at 3.22 to 3.41 Å", "Cl3": "1 Cu at 2.38 Å and 5 K (1 at 3.14 and 4 at 3.42 Å)"}, "shortest_distances_of_other_pairs_Å": {"K–Cu": 3.98}, "lowest_mixture_of_other_formulas": [{"formula": "KCuCl3", "space_group": "P2_1/c", "share_of_atoms": 0.882, "formation_energy_eV_per_atom": -1.368, "structure_is_from": "the Materials Project"}, {"formula": "KCl", "space_group": "Fm-3m", "share_of_atoms": 0.118, "formation_energy_eV_per_atom": -2.238, "structure_is_from": "the Materials Project"}], "energy_above_that_mixture_meV_per_atom": 21}, "structure": {"cell": {"a": 4.821, "c": 34.343}, "sites": [["K", "4e", 0, 0, 0.3003], ["K", "4e", 0, 0, 0.4319], ["Cu", "2a", 0, 0, 0], ["Cu", "4e", 0, 0, 0.1397], ["Cl", "4c", 0, 0.5, 0], ["Cl", "4e", 0, 0, 0.0697], ["Cl", "4e", 0, 0, 0.2089], ["Cl", "8g", 0, 0.5, 0.1375]], "relaxed_in": "r²SCAN", "before_relaxation": {"source": "a calculated one from the Alexandria database", "space_group": "I4/mmm", "cell": {"a": 4.851, "c": 35.02}, "sites": [["K", "4e", 0, 0, 0.2997], ["K", "4e", 0, 0, 0.4319], ["Cu", "2a", 0, 0, 0], ["Cu", "4e", 0, 0, 0.1396], ["Cl", "4c", 0, 0.5, 0], ["Cl", "4e", 0, 0, 0.0686], ["Cl", "4e", 0, 0, 0.2089], ["Cl", "8g", 0, 0.5, 0.137]]}}, "notes_on_the_results": {"notes": ["Through its 6 Cl, Cu1 shares corners with 6 Cu (Cu–Cl–Cu 180°). Through its 6 Cl, Cu2 shares corners with 5 Cu (Cu–Cl–Cu 176 to 180°). That count leaves out K.", "The relaxed crystal is itself among the listed phases, one from Alexandria.", "The magnetic order is undecided, since the lowest states are too close to rank with confidence.", "Its electrons could fill whole bands, but these overlap the next by at least 1.68 eV."]}, "run_times": {"relaxation_and_ground_state": ["The learned potential PET-MAD, first guess at the structure, which DFT may not use (17 atoms): 12 s on 4 vCPUs (AMD EPYC).", "r²SCAN single point, 7 runs (17 atoms): from 12 s (25 k-points, spin-polarised) to 47 s (100 k-points, spin-polarised, light settings) on 4 vCPUs, summing to 2.9 min.", "r²SCAN single point, 9 runs (spin-polarised): from 12 s (17 atoms, 200 k-points, light settings) to 61 s (34 atoms, 100 k-points, light settings) on 16 vCPUs, summing to 5.0 min.", "r²SCAN relaxation (17 atoms, 128 k-points, spin-polarised, 6 steps): 53 s on 16 vCPUs (Intel Xeon).", "r²SCAN single point with band energies (17 atoms, 200 k-points, bands at 76 k-points, spin-polarised): 41 s on 16 vCPUs (Intel Xeon).", "Together these used 2.0 vCPU-hours."]}}